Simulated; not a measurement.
{"formula": "Zr2GeSi", "space_group": "P2_1/m", "property": "relaxed structure and formation energy", "method": {"name": "r²SCAN", "program": "dft", "known_error": "On alloys and other crystals with few anions or none in our tests, it missed measured formation enthalpies by 0.05 eV per atom and volumes by 1.5% on average. Its competing phases and elements may have used any of our builds. Put on one zero, their energies agreed within 0.13 meV per atom in nine of ten, but about one magnetic run in fifty ended in another state."}, "notes": ["A learned potential took the relaxation's first steps, and DFT finished it. No distortion of lower symmetry was looked for, except any that an order of spins or orbitals brings, so the crystal may be unstable against one.", "The hull is built from a list of measured and predicted phases of these elements, in the same method. Most of those were relaxed by a learned potential and then loosely by DFT, which in a few left the potential's cell as it was.", "In our tests the cohesive energies of 22 transition metals missed by 0.4 eV per atom on average, and a compound carries its elements' errors in proportion.", "The states at the Fermi level are averaged over about 0.1 eV.", "A label such as Zr1 counts that element's sites, in the structure's order.", "The formation energy is relative to ω-Zr (lower in r²SCAN than its usual form), diamond Ge and diamond Si."], "structure": {"cell": {"a": 5.372, "b": 3.803, "c": 7.596, "beta": 110.54}, "sites": [["Zr", "2e", 0.2102, 0.25, 0.4246], ["Zr", "2e", 0.7228, 0.25, 0.9309], ["Ge", "2e", 0.6256, 0.25, 0.2911], ["Si", "2e", 0.1264, 0.25, 0.7912]], "relaxed_in": "r²SCAN", "before_relaxation": {"source": "a calculated one from the Alexandria database", "space_group": "P2_1/m", "cell": {"a": 5.395, "b": 3.816, "c": 7.623, "beta": 110.52}, "sites": [["Zr", "2e", 0.209, 0.25, 0.4241], ["Zr", "2e", 0.7221, 0.25, 0.9308], ["Ge", "2e", 0.6247, 0.25, 0.2916], ["Si", "2e", 0.1258, 0.25, 0.792]]}}, "values": {"formation_energy_eV_per_atom": -0.913, "energy_above_hull_meV_per_atom": 16, "cohesive_energy_eV_per_atom": 5.89, "band_gap_eV": 0.0, "states_at_fermi_level_per_eV_per_atom": 0.24, "unenhanced_sommerfeld_coefficient_mJ_per_K2_per_mol_of_atoms": 0.57, "density_g_per_cm3": 6.47, "volume_Å3_per_atom": 18.17, "magnetic_order": "none", "dimensions_of_bonding": 3, "is_polar": false, "nearest_neighbours_Å": {"Ge–Si": 2.52, "Zr–Si": 2.73}, "neighbours": {"Zr1": "3 Si (2 at 2.74 and 1 at 2.97 Å), 4 Ge (1 at 2.76, 2 at 2.78 and 1 at 2.94 Å) and 6 Zr (2 at 3.42, 2 at 3.44 and 2 at 3.48 Å)", "Zr2": "4 Si (1 at 2.73, 2 at 2.74 and 1 at 3.00 Å), 3 Ge (2 at 2.78 and 1 at 2.96 Å) and 6 Zr (2 at 3.38, 2 at 3.42 and 2 at 3.49 Å)", "Ge": "2 Si at 2.52 Å and 7 Zr at 2.76 to 2.96 Å", "Si": "2 Ge at 2.52 Å and 7 Zr at 2.73 to 3.00 Å"}, "shortest_distances_of_other_pairs_Å": {"Ge–Ge": 3.8, "Si–Si": 3.8}, "lowest_mixture_of_other_formulas": [{"formula": "ZrGe", "space_group": "Pnma", "share_of_atoms": 0.5, "formation_energy_eV_per_atom": -0.875, "structure_is_from": "the Materials Project"}, {"formula": "ZrSi", "space_group": "Cmcm", "share_of_atoms": 0.5, "formation_energy_eV_per_atom": -0.98, "structure_is_from": "the Materials Project"}], "energy_above_that_mixture_meV_per_atom": 15}, "notes_on_the_results": {"notes": ["The crystal lies 16 meV per atom above another structure of this formula, one from OQMD in space group P2_1/m too but with its atoms arranged differently. That structure has a formation energy of −0.929 eV per atom and 18.2 Å³ per atom, and is listed with 8 atoms in its primitive cell. On its own mesh of k-points, that structure's gap is zero in r²SCAN.", "No lower state came from starting with parallel spins.", "Its electrons could fill whole bands, but these overlap the next by at least 0.98 eV."]}, "run_times": {"relaxation_and_ground_state": ["The learned potential PET-MAD, first guess at the structure, which DFT may not use (8 atoms): 12 s on 4 vCPUs (AMD EPYC).", "r²SCAN single point, 4 runs (8 atoms): from 12 s (240 k-points, light settings) to 19 s (240 k-points, spin-polarised, light settings) on 4 vCPUs (AMD EPYC), summing to 63 s.", "r²SCAN single point (8 atoms, 630 k-points): 8 s on 16 vCPUs (AMD EPYC).", "r²SCAN relaxation, 2 runs (8 atoms): 10 s (270 k-points, 5 steps) and 13 s (630 k-points, 4 steps) on 16 vCPUs (AMD EPYC).", "r²SCAN single point with band energies (8 atoms, 320 k-points, bands at 416 k-points): 12 s on 16 vCPUs (AMD EPYC).", "Together these used 16 vCPU-minutes."]}}